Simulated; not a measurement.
{"formula": "K2HfIrO6", "space_group": "Fm-3m", "property": "magnetic ground state among collinear orders", "method": {"name": "r²SCAN", "program": "dft", "known_error": "On oxides and halides that come out as metals without a U in our tests, it told rightly whether a magnet has a net moment or is an antiferromagnet in 25 of 44, and gave moments to 32 of 38 that have no magnetic order. Its competing phases and elements may have used any of our builds. Put on one zero, their energies agreed within 0.13 meV per atom in nine of ten, but about one magnetic run in fifty ended in another state."}, "notes": ["The moments are spins alone, and a site's is that within a sphere whose radius is about 0.4 of its atom's shortest bond. That holds only a third to three quarters of a 4d or 5d ion's spin.", "The values with spin–orbit coupling rest on a further run, with no atom moved and the spins started along c. All the others leave it out.", "Without a U, r²SCAN can turn an insulating oxide or halide with moments into a metal.", "The magnetic orders were compared without spin–orbit coupling, which is strong on Ir, and can change which is lowest.", "r²SCAN can give a metal moments that are too large, or that the real one lacks, and can choose the wrong order."], "caution": "Some of these results are doubtful; see the notes after them.", "structure": {"cell": {"a": 7.987}, "sites": [["K", "8c", 0.25, 0.25, 0.25], ["Hf", "4a", 0, 0, 0], ["Ir", "4b", 0.5, 0.5, 0.5], ["O", "24e", 0.2591, 0, 0]], "relaxed_in": "r²SCAN", "starting_structure": "a calculated one from the Open Quantum Materials Database"}, "values": {"magnetic_order": "antiferromagnetic", "kind_of_order_is_decided_in_this_method": true, "net_moment_μB_per_formula_unit": 0.0, "site_moments_μB": {"Ir": [0.96, -0.96], "O": [0.15, -0.15]}, "with_spin_orbit": {"sizes_of_spin_moments_μB": {"Ir": 0.91, "O": 0.14}}, "without_it_on_the_same_k_points": {"sizes_of_spin_moments_μB": {"Ir": 0.93, "O": 0.14}}, "list_of_orders": [{"order": "the ground state's order (spins opposed in 2/3 of the Ir–Ir pairs at 5.65 Å)", "energy_meV_per_magnetic_atom": -146}, {"order": "spins opposed in half of the Ir–Ir pairs at 5.65 Å", "energy_meV_per_magnetic_atom": -107}, {"order": "parallel spins", "energy_meV_per_magnetic_atom": 0}, {"order": "no moments", "energy_meV_per_magnetic_atom": 139}]}, "ground_state": {"method": "r²SCAN", "program": "dft", "energy_above_hull_meV_per_atom": 0}, "notes_on_the_results": {"notes": ["By their coarse meshes of k-points, the list's energies can be several meV off.", "Spins are opposed in 2/3 of the Ir–Ir pairs at 5.65 Å and in none at 7.99 Å. The spins form alternating (100) layers, 4.0 Å apart.", "This is the lowest state found from 14 collinear starts. The list's distances and energies, per Ir, are from rougher runs with fewer k-points, on the structure relaxed from parallel spins. With the two compared states relaxed and with the full k-points, this state lies 144 meV per Ir below parallel spins."]}}